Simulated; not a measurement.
{"formula": "MnCr2Se4", "space_group": "Fd-3m", "property": "electronic permittivity and Born charges", "method": {"name": "HSE06 perturbation theory, with the ions held, on the structure from r²SCAN, in its magnetic order", "program": "dft", "known_error": "In our tests of HSE06 on 15 magnetic insulators, beside four in which it gave no value or didn't finish, the electronic permittivity was typically 6% from the measured one, and no crystal's mean error was much over 10%, except in two compounds of Eu, whose values were 20 and 51% too high."}, "notes": ["The indices and the reflectance, at normal incidence, hold well below the gap and above the vibrations, and the polarisability is by Clausius and Mossotti's relation.", "Tensors have x along a and y in the plane of a and b, and a Born tensor is that of the atom at its site's listed position, with a row for each direction of the field.", "The structure's stability wasn't tested in HSE06.", "The remaining notes are on the crystal's structure and ground state.", "r²SCAN can choose the wrong magnetic order, or give one to a crystal that really has none."], "caution": "Some of these results are doubtful; see the notes after them.", "values": {"electronic_permittivity": 8.77, "refractive_index": 2.96, "principal_refractive_indices": [2.962, 2.962, 2.962], "birefringence": 0.0, "reflectance_below_the_gap": 0.245, "electronic_polarisability_Å3_per_formula_unit": 26.1, "electronic_permittivity_tensor": [[8.77, 0, 0], [0, 8.77, 0], [0, 0, 8.77]], "born_charges_e": [{"site": "Mn", "mean": 2.06}, {"site": "Cr", "mean": 2.0, "tensor": [[2.0, 0.66, 0.66], [0.66, 2.0, 0.66], [0.66, 0.66, 2.0]]}, {"site": "Se", "mean": -1.52, "tensor": [[-1.52, -0.05, -0.05], [-0.05, -1.52, -0.05], [-0.05, -0.05, -1.52]]}]}, "structure": {"origin_choice": 2, "cell": {"a": 10.66}, "sites": [["Mn", "8a", 0.125, 0.125, 0.125], ["Cr", "16d", 0.5, 0.5, 0.5], ["Se", "32e", 0.2608, 0.2608, 0.2608]], "relaxed_in": "r²SCAN", "starting_structure": "a calculated one from the Alexandria database"}, "ground_state": {"method": "r²SCAN", "program": "dft", "energy_above_hull_meV_per_atom": 0, "magnetic_order": "ferromagnetic"}, "notes_on_the_results": {"notes": ["Where the gap without exact exchange is narrow or closed, as it is here, HSE06's electronic permittivity can be far off.", "The remaining notes are on the crystal's structure and ground state.", "The gap depends on the magnetic order: on the k-points of the final runs in r²SCAN, an order with opposed spins at +12.5 meV per Mn or Cr atom has a gap about 0.5 eV wider than the given order's.", "Without a U, the gap in r²SCAN of a compound with moments on an open d shell can be several times too narrow."]}, "run_times": {"this_property": ["HSE06 single point (14 atoms, 3×3×3 k-mesh, spin-polarised): 20 s on 16 vCPUs (AMD EPYC).", "HSE06 DFPT permittivity and Born charges with their ground state (14 atoms, 3×3×3 k-mesh, further k-points of its own for the field's response, spin-polarised): 9.6 min on 32 vCPUs (Intel Xeon).", "Together these used 5.2 vCPU-hours."]}}